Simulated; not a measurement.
{"formula": "W2MoTe4Se2", "space_group": "P3m1", "property": "dielectric response", "method": {"name": "r²SCAN perturbation theory for the field, and r²SCAN+rVV10 finite displacements for the vibrations, at 0 K", "program": "dft", "known_error": "In our tests against measurements, in r²SCAN, electronic permittivities over 5, in transition metals' compounds, were typically 16% too high (12 crystals), and static ones under 20 in those compounds were 13% off (10, mostly measured at room temperature)."}, "notes": ["In our tests on crystals that have gaps under 1.5 eV and no Pb or Bi, the electronic permittivity was up to 40% off.", "The indices and the reflectance, at normal incidence, hold well below the gap and above the vibrations, and the polarisability is by Clausius and Mossotti's relation. A single permittivity is a mean over directions, and the single index and the reflectance follow from the mean electronic permittivity. The principal indices are listed lowest first, and the birefringence is their spread.", "Tensors have x along a and y in the plane of a and b, and a Born tensor is that of the atom at its site's listed position, with a row for each direction of the field. An element's sites are numbered in the structure's order.", "The listed frequencies are harmonic, at Γ and transverse, with each degenerate set given once. Stability away from Γ wasn't calculated.", "The remaining notes are on the crystal's structure and ground state.", "The ground state's two gaps alone don't show whether spin–orbit coupling has inverted the bands.", "With spin–orbit coupling a gap in r²SCAN+rVV10 is usually too narrow, unless the bands are inverted, so it needn't be nearer the real one than the gap without."], "caution": "Some of these results are doubtful; see the notes after them.", "structure": {"cell": {"a": 3.451, "c": 21.481}, "sites": [["W", "1a", 0, 0, 0], ["W", "1b", "1/3", "2/3", 0.3173], ["Mo", "1a", 0, 0, 0.652], ["Te", "1a", 0, 0, 0.2319], ["Te", "1a", 0, 0, 0.4027], ["Te", "1b", "1/3", "2/3", 0.5668], ["Te", "1b", "1/3", "2/3", 0.7371], ["Se", "1b", "1/3", "2/3", 0.0752], ["Se", "1b", "1/3", "2/3", 0.9248]], "relaxed_in": "r²SCAN+rVV10", "starting_structure": "a calculated one from the Alexandria database"}, "values": {"static_permittivity": 14.0, "electronic_permittivity": 13.4, "ionic_permittivity": 0.65, "refractive_index": 3.66, "principal_refractive_indices": [2.549, 4.103, 4.103], "birefringence": 1.554, "reflectance_below_the_gap": 0.326, "electronic_polarisability_Å3_per_formula_unit": 42.6, "static_permittivity_tensor": [[17.8, 0, 0], [0, 17.8, 0], [0, 0, 6.56]], "electronic_permittivity_tensor": [[16.8, 0, 0], [0, 16.8, 0], [0, 0, 6.5]], "born_charges_e": [{"site": "W1", "mean": -0.84, "tensor": [[-0.93, 0, 0], [0, -0.93, 0], [0, 0, -0.66]]}, {"site": "W2", "mean": -2.02, "tensor": [[-2.61, 0, 0], [0, -2.61, 0], [0, 0, -0.84]]}, {"site": "Mo", "mean": -2.43, "tensor": [[-3.19, 0, 0], [0, -3.19, 0], [0, 0, -0.91]]}, {"site": "Te1", "mean": 1.0, "tensor": [[1.3, 0, 0], [0, 1.3, 0], [0, 0, 0.4]]}, {"site": "Te2", "mean": 1.0, "tensor": [[1.31, 0, 0], [0, 1.31, 0], [0, 0, 0.4]]}, {"site": "Te3", "mean": 1.22, "tensor": [[1.6, 0, 0], [0, 1.6, 0], [0, 0, 0.46]]}, {"site": "Te4", "mean": 1.21, "tensor": [[1.59, 0, 0], [0, 1.59, 0], [0, 0, 0.45]]}, {"site": "Se1", "mean": 0.44, "tensor": [[0.47, 0, 0], [0, 0.47, 0], [0, 0, 0.37]]}, {"site": "Se2", "mean": 0.42, "tensor": [[0.46, 0, 0], [0, 0.46, 0], [0, 0, 0.33]]}], "infrared_active_frequencies_cm-1": [6, 19, 28, 30, 120, 125, 166, 176, 183, 202, 233, 242, 248, 250, 292, 296], "permittivity_that_each_adds": [0.0, 0.0, 0.0, 0.0, 0.0, 0.0, 0.0, 0.0, 0.0, 0.23, 0.03, 0.37, 0.0, 0.01, 0.01, 0.01], "other_optical_frequencies_cm-1": [], "highest_polar_longitudinal_frequency_cm-1": 296}, "ground_state": {"method": "r²SCAN+rVV10", "program": "dft", "energy_above_hull_meV_per_atom": 51, "magnetic_order": "none"}, "notes_on_the_results": {"notes": ["The least direct gap is only 0.49 eV in r²SCAN+rVV10, whose gaps are usually too narrow, so the electronic permittivity and the figures that grow with it may be too large. In our tests r²SCAN's ε∞ was 7% above measurement in GaAs, but 29% in Cu₂O, whose band edge has d states.", "Of the 0.65 that the ions add to the mean permittivity, 0.37 comes from the vibration at 242 cm⁻¹ (kinetic energy 73% Mo and 27% Te) and 0.23 from that at 202 cm⁻¹ (58% W and 42% Te). The polar vibrations' mean frequency, weighted by what each adds and taken over inverse squares, is 225 cm⁻¹. That leaves out those under 202 cm⁻¹, which together add under 0.01.", "The lowest optical vibration's kinetic energy is 34% Te, 29% W, 25% Se and 13% Mo, and the highest one's 71% Mo and 27% Te.", "The lowest frequency is too near zero to tell whether the crystal would distort, since for such a vibration a real one under 20 cm⁻¹ can't be told from an imaginary one.", "In this method a strain lowers the structure's energy, so it is mechanically unstable, and these values are for it undistorted.", "Spin–orbit coupling may invert the bands, and these values, which leave it out, could then be far off.", "The remaining notes are on the crystal's structure and ground state.", "In r²SCAN+rVV10, a gap as narrow as this crystal's is often half the real one, or less."]}, "run_times": {"this_property": ["r²SCAN+rVV10 finite-difference Γ-point phonons with their ground state (9 atoms, 225 k-points): 3.6 min on 16 vCPUs (Intel Xeon).", "r²SCAN DFPT permittivity and Born charges with their ground state (9 atoms, 225 k-points, further k-points of its own for the field's response): 63 s on 16 vCPUs (AMD EPYC).", "Together these used 75 vCPU-minutes."]}}